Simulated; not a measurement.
{"formula": "Pd6Au5Sb", "space_group": "Immm", "property": "Mössbauer parameters", "of": {"nucleus": "197Au"}, "method": {"name": "r²SCAN", "program": "dft", "known_error": "Those of linear gold(I) were 11 to 38% too small, and those of square-planar gold(III) up to 1.9 mm/s off, most of all where the measured one is near zero."}, "notes": ["Spin–orbit coupling is left out, which can move the gradients at and beside Au and Sb. In our tests it moved some heavy elements' by next to nothing, and Bi's in Bi₂Se₃ by over half."], "values": {"sites": {"Au1": {"isomer_shift_mm_per_s": null, "quadrupole_splitting_mm_per_s": -0.48, "Vzz_1e21_V_per_m2": -4.48, "asymmetry": 0.31, "Vzz_axis": "along c"}, "Au2": {"isomer_shift_mm_per_s": null, "quadrupole_splitting_mm_per_s": 0.23, "Vzz_1e21_V_per_m2": 2.13, "asymmetry": 0.27, "Vzz_axis": "along b"}, "Au3": {"isomer_shift_mm_per_s": null, "quadrupole_splitting_mm_per_s": 0.58, "Vzz_1e21_V_per_m2": 5.33, "asymmetry": 0.38, "Vzz_axis": "along c"}}}, "structure": {"cell": {"a": 4.301, "b": 7.267, "c": 12.67}, "sites": [["Pd", "4g", 0, 0.2728, 0], ["Pd", "8l", 0, 0.2372, 0.3401], ["Au", "2b", 0, 0.5, 0.5], ["Au", "4i", 0, 0, 0.16], ["Au", "4j", 0.5, 0, 0.3149], ["Sb", "2c", 0.5, 0.5, 0]], "relaxed_in": "r²SCAN", "starting_structure": "a calculated one from the Alexandria database"}, "ground_state": {"method": "r²SCAN", "program": "dft", "energy_above_hull_meV_per_atom": 0, "magnetic_order": "none"}, "notes_on_the_results": {"notes": ["The parameters are for atoms at rest. Velocities are for the γ ray of 77.3 keV. The splitting has the sign of eQVzz, for the ground level's tabulated quadrupole moment Q of +547 mb (Stone, IAEA, INDC(NDS)-0833, 2021). A site's number counts its element's sites in the structure's order.", "At Au1 the isomer shift comes out as +0.18 mm/s.", "At Au2 the isomer shift comes out as +0.15 mm/s.", "At Au3 the isomer shift comes out as +0.67 mm/s.", "By Löwdin's projections in the DFT code, Au1's d orbitals hold 9.75 electrons, and dxy + dx²−y² − (dxz + dyz)/2 − dz² is 0.00, with z along the axis of Vzz; Au2's d orbitals hold 9.77 electrons, and dxy + dx²−y² − (dxz + dyz)/2 − dz² is 0.00, with z along the axis of Vzz; Au3's d orbitals hold 9.75 electrons, and dxy + dx²−y² − (dxz + dyz)/2 − dz² is +0.01, with z along the axis of Vzz. These counts move charge from anions to cations, so they compare only between sites with like neighbours, and to about 0.03 electron. A positive imbalance makes Vzz more positive, but uneven p orbitals, which aren't counted, often outweigh it.", "The isomer shift is against a source in Pt, from the density at the nucleus by a straight line that is fitted to the measured shifts of 12 sites. It misses those by nearly a fifth of their range, so the shift isn't given as a value."]}, "run_times": {"this_property": ["r²SCAN single point with electric field gradients (12 atoms, 960 k-points): 2.5 min on 4 vCPUs (Intel Xeon).", "r²SCAN single point with electric field gradients on a coarser k-mesh as a check (12 atoms, 480 k-points): 49 s on 4 vCPUs (Intel Xeon).", "r²SCAN single point (12 atoms, 480 k-points): 22 s on 16 vCPUs (AMD EPYC).", "Together these used 19 vCPU-minutes."]}}